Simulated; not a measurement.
{"formula": "MnGaSn", "space_group": "I4/mmm", "property": "magnetic moments under pressure", "method": {"name": "r²SCAN, from cells of slightly less and more volume with the shape and atoms relaxed, at 0 K", "program": "dft", "known_error": "In our tests of r²SCAN on three strongly magnetic metals, the net moment's fall with pressure was within 12% of the measured one in two of them, but three times too small in YFe₂, and in 29 crystals whose d ln m/d ln V was 1 or more, another meta-GGA found no magnetic order in half, and typically differed by a factor of two in the rest."}, "notes": ["r²SCAN can give V, Cr or Mn moments that are too large, or that the real metal lacks, and may then make it far too soft. In one test, on ten metals in which a third or more of the atoms were of those elements and had at least 1 μB, three bulk moduli were 24 to 43% below the measured ones, and the rest within 18%.", "The values leave out spin–orbit coupling.", "The remaining notes are on the crystal's structure and ground state.", "r²SCAN puts grey tin, the reference for Sn, about 0.1 eV per atom too far below white tin, the metal (against the real difference in Mehl et al., arXiv:2010.07168). So a metal's formation energy can be about 0.1 eV too high for each Sn atom, as our fit to measured intermetallics also finds, with a wide scatter. That changes its energy above the hull only where elemental Sn is a competing phase.", "r²SCAN can give a metal moments that are too large, or that the real one lacks, and can choose the wrong order.", "r²SCAN's large moments on Mn made several metals' volumes over 5% too large in our tests."], "caution": "The crystal's structure or ground state is in some doubt; see the notes after the results.", "values": {"log_moment_slope_with_log_volume": 0.66, "hydrostatic_bulk_modulus_GPa": 66.2}, "structure": {"cell": {"a": 4.257, "c": 12.514}, "sites": [["Mn", "4c", 0, 0.5, 0], ["Ga", "4e", 0, 0, 0.1315], ["Sn", "4e", 0, 0, 0.3495]], "relaxed_in": "r²SCAN", "starting_structure": "a calculated one from the Alexandria database"}, "ground_state": {"method": "r²SCAN", "program": "dft", "energy_above_hull_meV_per_atom": 77, "magnetic_order": "antiferromagnetic", "kind_of_order_is_decided_in_this_method": false}, "notes_on_the_results": {"notes": ["With 2% less and more volume (steps of 0.02 in ln V), and the shape and atoms relaxed, in the same magnetic order, the pressure changes by +1.39 and −1.26 GPa, which is a bulk modulus of 66.2 GPa. Each 1% of volume changes a by 0.39% and c by 0.22%.", "The integral of the spin density's size, which is 1.36 μB per atom, changes by −1.36% when squeezed and by +1.30% when stretched, so d ln m/d ln V is 0.66.", "The remaining notes are on the crystal's structure and ground state.", "The magnetic order is undecided, since the lowest states are too close to rank with confidence."]}, "run_times": {"this_property": ["r²SCAN relaxation in a fixed cell, 5 runs (12 atoms, 384 k-points, spin-polarised): from 12 s (2 steps) to 23 s (3 steps) on 16 vCPUs (AMD EPYC), summing to 81 s."]}}